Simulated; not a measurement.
{"material": "amorphous Si₆₇Zr₁₈Al₁₅ oxide", "family": "silicate glasses and oxynitrides", "design": {"base": "Si", "second": "Al", "second_percent": 15, "third": "Zr", "third_percent": 18, "fourth": null, "fourth_percent": 0, "nitrogen": 0}, "nominal_atomic_percent": {"Al": 5.13, "O": 65.81, "Si": 22.91, "Zr": 6.15}, "method": "One cell of this glass, which learned potentials quenched from the melt and DFT then relaxed. One cell's values scatter about the glass's. Springs kept the hot anions from pairing. So fast a quench leaves more disorder than a real glass has, and the composition may really crystallise or unmix. VASP then calculated the cells in r²SCAN+rVV10 at one k-point, without spin. A cell counts as relaxed if no force is over 0.15 eV/Å. A learned potential proposes how the ions follow a strain or a field, and directions in which it slides are pinned. That can leave one cell's modulus a fifth too high. The moduli are Voigt's averages, an upper bound. Neighbours are counted within 1.32 times the cation's usual distance to its three nearest anions, and their means are over the cations. The mean bond length averages each kind of bond's median. The formation energy is from the elements' crystals and molecules, whose runs had their own cutoff and k-meshes, with no correction. The electrons' responses are plain r²SCAN's. The spectrum is of independent electrons on a finer mesh, with the empty bands raised by HSE06's shift. Tauc's line is fitted where α is 30,000 to 200,000 per cm, and no gap is given where it ends well below the cells' lowest transitions. The index is at 633 nm, from ε∞ in a finite field, with that spectrum's dispersion.", "check_against_measurements": {"summary": "Against measurements on dense films and bulk glasses of oxides and oxynitrides, this method's mean error, and its root-mean-square error in a change, were: density 1% low and 5% (45 cases); Young's modulus 18% low and 21% (29 cases); index 1% high and 3% (34 cases); dielectric constant κ 3% low and 37% (76 cases); Tauc gap 13% low and 23% (31 cases, and 1 with no value). Over amorphous materials of all sorts, they were 1% high and 2% for 50 bond lengths, and 1% high and 13% for 53 coordination numbers. No formation energy or thermal conductivity was compared.", "properties": {"density": {"bar": "met", "least_change_taken_as_resolved": "12%"}, "Young's modulus": {"bar": "missed, with an error in a change of 21% (23% among films), against a bar of 11% and 64% for predicting no change", "least_change_taken_as_resolved": "26%"}, "refractive index": {"bar": "missed, with an error in a change of 4.1% among films, against a bar of 3.5% and 19% for predicting no change", "least_change_taken_as_resolved": "7%"}, "dielectric constant κ": {"bar": "missed, with an error in a change of 37% (45% among films), against a bar of 15% and 90% for predicting no change", "least_change_taken_as_resolved": "57%"}, "Tauc gap": {"bar": "missed, with an error in a change of 23%, against a bar of 9% and 39% for predicting no change", "least_change_taken_as_resolved": "26%"}, "mean bond length": {"bar": "missed, with an error in a change of 2.7% among films, against a bar of 2% and 22% for predicting no change", "least_change_taken_as_resolved": "4%"}, "mean coordination number": {"bar": "missed, with an error in a change of 13% (15% among films), against a bar of 10% and 69% for predicting no change", "least_change_taken_as_resolved": "17%"}}}, "atoms_in_the_cell": {"Al": 6, "O": 67, "Si": 23, "Zr": 6}, "density_g_per_cm3": 2.814, "youngs_modulus_gpa": 66.466, "mean_coordination": 4.257, "mean_bond_length_angstrom": 1.739, "formation_energy_ev_per_atom": -3.073, "bulk_modulus_gpa": 38.528, "shear_modulus_gpa": 27.409, "failures": [], "structure_from_the_learned_potential": {"cubic_cell_side_angstrom": 11.302, "positions_angstrom": {"Al": [[10.549, 2.383, 9.006], [3.426, 8.25, 5.132], [8.364, 3.955, 9.965], [10.965, 2.383, 6.235], [4.085, 9.752, 7.696], [0.854, 4.356, 4.62]], "O": [[5.646, 2.449, 7.374], [6.882, 9.897, 9.804], [7.305, 0.378, 7.847], [10.565, 4.003, 5.609], [9.903, 9.677, 8.568], [3.196, 3.402, 8.076], [0.935, 3.996, 2.792], [9.684, 5.072, 2.451], [5.508, 5.204, 0.18], [4.921, 11.118, 8.261], [8.579, 3.095, 3.757], [0.805, 10.091, 10.446], [9.862, 2.574, 1.243], [3.574, 3.624, 1.179], [5.595, 4.657, 2.689], [8.936, 9.984, 5.552], [2.802, 1.694, 3.358], [6.582, 7.341, 10.473], [0.334, 1.388, 9.863], [4.614, 9.354, 5.892], [7.55, 5.877, 4.672], [3.418, 9.463, 1.359], [7.683, 1.974, 5.836], [7.736, 0.874, 0.854], [7.714, 7.189, 2.199], [5.755, 0.317, 5.591], [8.929, 2.186, 10.129], [10.175, 0.176, 0.276], [10.084, 4.227, 9.362], [1.223, 2.594, 5.252], [4.459, 8.558, 8.848], [4.709, 7.371, 2.156], [10.377, 7.566, 1.695], [9.892, 1.638, 7.566], [2.518, 0.285, 5.581], [10.079, 1.293, 5.104], [1.329, 4.53, 9.715], [1.376, 0.977, 0.847], [8.996, 9.391, 2.878], [2.926, 7.005, 6.374], [4.481, 6.847, 4.642], [2.052, 7.147, 1.974], [8.476, 8.786, 0.297], [5.043, 0.411, 1.243], [3.469, 7.398, 11.094], [1.983, 9.141, 4.909], [4.687, 6.021, 9.198], [0.407, 7.814, 7.318], [2.385, 9.763, 7.449], [6.811, 9.399, 4.366], [3.821, 2.5, 5.621], [4.638, 4.811, 6.414], [2.525, 4.949, 4.745], [11.072, 4.853, 0.444], [2.246, 7.17, 8.907], [6.037, 2.791, 0.873], [10.996, 6.779, 9.918], [0.581, 2.91, 7.796], [8.048, 0.389, 3.731], [8.417, 4.552, 0.265], [1.414, 5.259, 7.25], [4.713, 10.293, 3.39], [6.027, 9.394, 0.957], [0.226, 10.719, 6.443], [6.085, 1.084, 10.183], [11.246, 5.951, 4.234], [7.065, 4.867, 9.31]], "Si": [[6.28, 11.212, 9.095], [3.669, 5.705, 5.501], [1.646, 6.849, 7.429], [9.668, 4.176, 1.142], [8.898, 8.204, 1.764], [5.132, 4.074, 1.252], [2.584, 1.743, 4.942], [3.761, 7.31, 9.529], [3.395, 7.808, 1.349], [1.697, 3.979, 8.224], [6.954, 8.821, 11.031], [8.276, 10.111, 4.102], [8.627, 1.694, 4.525], [4.816, 10.181, 1.735], [9.156, 1.411, 0.313], [6.199, 1.261, 0.485], [5.505, 10.248, 4.8], [4.338, 3.282, 6.917], [1.705, 10.264, 6.058], [11.199, 5.213, 10.129], [0.433, 0.276, 11.017], [6.04, 5.835, 10.104], [6.523, 1.272, 6.67]], "Zr": [[0.103, 8.665, 9.197], [9.191, 4.895, 4.38], [6.189, 6.452, 3.216], [2.035, 2.588, 1.833], [9.699, 10.961, 7.054], [0.337, 6.188, 2.311]]}}, "structure_relaxed_by_dft": {"cubic_cell_side_angstrom": 11.272, "positions_angstrom": {"Al": [[10.525, 2.354, 8.988], [3.412, 8.228, 5.106], [8.336, 3.916, 9.946], [10.939, 2.372, 6.218], [4.063, 9.73, 7.671], [0.859, 4.34, 4.612]], "O": [[5.658, 2.451, 7.371], [6.867, 9.873, 9.755], [7.301, 0.372, 7.815], [10.542, 3.995, 5.605], [9.854, 9.673, 8.566], [3.207, 3.383, 8.086], [0.93, 3.983, 2.789], [9.666, 5.065, 2.469], [5.499, 5.212, 0.182], [4.906, 11.099, 8.224], [8.545, 3.127, 3.75], [0.827, 10.032, 10.419], [9.849, 2.543, 1.271], [3.559, 3.63, 1.157], [5.559, 4.664, 2.699], [8.888, 9.956, 5.53], [2.817, 1.704, 3.346], [6.58, 7.325, 10.419], [0.341, 1.356, 9.837], [4.589, 9.338, 5.874], [7.499, 5.889, 4.677], [3.391, 9.463, 1.313], [7.681, 1.973, 5.818], [7.715, 0.857, 0.868], [7.705, 7.172, 2.171], [5.745, 0.323, 5.565], [8.918, 2.157, 10.119], [10.164, 0.145, 0.292], [10.054, 4.195, 9.338], [1.227, 2.586, 5.246], [4.426, 8.544, 8.833], [4.698, 7.414, 2.174], [10.369, 7.544, 1.667], [9.85, 1.643, 7.541], [2.511, 0.274, 5.561], [10.061, 1.299, 5.069], [1.327, 4.505, 9.708], [1.397, 0.951, 0.848], [8.983, 9.373, 2.856], [2.909, 6.988, 6.354], [4.478, 6.837, 4.639], [2.055, 7.142, 1.997], [8.473, 8.775, 0.271], [5.017, 0.429, 1.223], [3.456, 7.352, 11.076], [1.959, 9.106, 4.882], [4.668, 6.001, 9.162], [0.375, 7.77, 7.293], [2.361, 9.727, 7.424], [6.778, 9.375, 4.324], [3.823, 2.486, 5.629], [4.638, 4.805, 6.417], [2.529, 4.931, 4.732], [11.041, 4.818, 0.453], [2.223, 7.142, 8.886], [6.034, 2.802, 0.875], [10.941, 6.744, 9.897], [0.589, 2.878, 7.783], [8.02, 0.404, 3.703], [8.394, 4.506, 0.279], [1.42, 5.224, 7.235], [4.681, 10.278, 3.365], [6.016, 9.384, 0.937], [0.2, 10.691, 6.418], [6.086, 1.102, 10.145], [11.238, 5.951, 4.237], [7.048, 4.835, 9.28]], "Si": [[6.266, 11.192, 9.061], [3.67, 5.689, 5.49], [1.631, 6.82, 7.405], [9.642, 4.15, 1.174], [8.892, 8.187, 1.739], [5.119, 4.08, 1.252], [2.587, 1.738, 4.932], [3.74, 7.287, 9.509], [3.382, 7.81, 1.347], [1.7, 3.948, 8.218], [6.945, 8.803, 10.986], [8.245, 10.094, 4.069], [8.611, 1.711, 4.492], [4.794, 10.166, 1.709], [9.144, 1.38, 0.334], [6.188, 1.271, 0.483], [5.476, 10.228, 4.773], [4.343, 3.274, 6.92], [1.677, 10.23, 6.032], [11.16, 5.181, 10.111], [0.45, 0.246, 10.994], [6.027, 5.82, 10.063], [6.516, 1.275, 6.643]], "Zr": [[0.082, 8.631, 9.172], [9.165, 4.924, 4.407], [6.176, 6.464, 3.214], [2.029, 2.581, 1.818], [9.637, 10.936, 7.041], [0.349, 6.169, 2.311]]}}, "run_times": ["melt and quench on the learned potential PET-MAD-S 1.6 (with VASP's single points, to correct its pressure), 6 runs (97 to 102 atoms): 4,701 to 4,982 s each on 4 vCPUs (AMD EPYC).", "r²SCAN+rVV10 relaxation in VASP, 6 runs (97 to 102 atoms): 253 to 795 s each on 16 vCPUs (AMD EPYC, Intel Xeon).", "r²SCAN response to a field in VASP, 4 runs (97 to 102 atoms): 1,482 to 2,244 s each on 16 vCPUs (AMD EPYC, Intel Xeon).", "r²SCAN response to a field in VASP (again, by damped steps, as the Born charges had missed their sum rule), 2 runs (100 to 102 atoms): 2,080 to 2,965 s each on 16 vCPUs (AMD EPYC).", "r²SCAN+rVV10 force constants in VASP, 4 runs (97 to 102 atoms): 522 to 708 s each on 16 vCPUs (AMD EPYC, Intel Xeon).", "r²SCAN+rVV10 elastic constants in VASP, 5 runs (97 to 102 atoms): 765 to 1,140 s each on 16 vCPUs (AMD EPYC).", "HSE06 levels in VASP, 4 runs (97 to 102 atoms): 124 to 203 s each on 16 vCPUs (AMD EPYC, Intel Xeon).", "r²SCAN optical spectrum in VASP, 4 runs (97 to 102 atoms): 416 to 919 s each on 16 vCPUs (AMD EPYC).", "r²SCAN+rVV10 elastic constants in VASP, with no result: 1,124 s on 16 vCPUs (AMD EPYC)."]}